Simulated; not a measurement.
{"material": "R-3m SrSn₂As₂(0001) on Pm-3m RuAl(111)", "family": "joints between two conductors", "design": {"substrate": "RuAl", "film": "SrSn2As2", "fit": 1}, "method": "One abrupt interface between two stoichiometric slabs in vacuum, at 0 K, with the film strained to the substrate. Indices are on the axes of each space group's standard setting. Each crystal was relaxed beforehand in r²SCAN+rVV10 in VASP. The learned potential PET-MAD ranked its faces and endings, and with D3 chose the arrangement, and but for magnetic metals and some other magnets set the film's thinning and inner displacements and each slab's far face, which DFT holds as they are. r²SCAN+rVV10 in our DFT code (PAW, 480 eV, dipole correction) relaxed up to 6 Å on each side of the interface, and the same atoms of each slab alone, for up to three pairs of endings. The values are those of the pair with the highest work of separation less the cost of its two cuts, which is the potential's less what the bare slabs gain in DFT.", "check_against_measurements": {"summary": "The works were compared with published values for 30 pairs. The 6 pairs of solid elements, whose values rest on estimated surface energies, were 0.27 J/m² off (root mean square), but the 24 of a metal on a carbide, nitride or boride, mostly measured as liquid drops and then raised by 28% (the median by which the solid metals' calculated surface energies exceed their liquids' measured surface tensions), were 1.3 J/m² too high on average, and their differences hardly beat predicting none (1.15 against 1.26 J/m²). The work functions of 41 faces, nearly all of elements, were 0.31 eV off, and 0.11 eV too low on average. Works between other compounds, and the distance, are unchecked. About a fifth of the library was added after this comparison: most of its magnets, ordered alloys and semimetals, every crystal of over 24 atoms, and those with Pr, Nd or a noble gas.", "properties": {"work of separation": {"bar": "missed, with an error in a change of 1.18 J/m², against a bar of 0.45 and 1.44 for predicting no change", "least_change_taken_as_resolved": "1.45 J/m²"}, "contact potential": {"bar": "missed, with an error in a change of 0.41 eV, against a bar of 0.30 and 0.82 for predicting no change", "least_change_taken_as_resolved": "0.45 eV"}}}, "warnings": ["Nothing tests how far the two crystals would react in time, or whether this interface could be grown. Other faces, endings or oxygen contents can give very different values."], "caution": "Some of these results are doubtful; see the notes after them.", "substrate": {"formula": "RuAl", "space_group": "Pm-3m", "lattice_lengths_A": [2.979, 2.979, 2.979], "face": "(111)", "cells_in_the_ending": 1, "outer_planes_before_relaxing": "Ru, Al at 0.9 Å, Ru at 1.7 Å, Al at 2.6 Å", "on_the_relaxed_bare_face": "each element's outermost atom lies at a depth of 0.0 Å for Ru and 0.7 Å for Al", "bare_work_function_eV": 4.57}, "film": {"formula": "SrSn2As2", "space_group": "R-3m", "lattice_lengths_A": [4.23, 4.23, 26.685], "face": "(0001)", "cells_in_the_ending": 1, "outer_planes_before_relaxing": "Sn, As at 1.4 Å", "on_the_relaxed_bare_face": "each element's outermost atom lies at a depth of 0.0 Å for Sn, 1.4 Å for As and 3.4 Å for Sr", "note": "The lattice lengths are the unstrained crystal's, and the bare levels the strained film's.", "bare_work_function_eV": 3.73}, "fit": "1 cell of SrSn₂As₂(0001) on 1 of RuAl(111), with [2-1-10] along [10-1], in 15.4 Å² and 24 atoms; the film is strained by −0.4% and −0.4% in the plane and +0.6% along its normal", "values": {"work_of_separation_J_per_m2": 3.42, "shortest_distance_across_A": 2.53, "contact_potential_eV": -0.85}, "standard_errors": {"contact_potential_eV": 0.21}, "definitions": {"work_of_separation_J_per_m2": "The energy to part the interface into two relaxed slabs, with the film still strained.", "shortest_distance_across_A": "The shortest distance between an atom of the substrate and one of the film.", "contact_potential_eV": "The film's work function less the substrate's, on the bare faces that join.", "standard_errors": "Rough allowances for tied endings, a field in a slab, charge in r²SCAN's bands or a semimetal's gap on the k-mesh. They aren't statistical, and leave out the method's own error."}, "search": ["the learned potential PET-MAD, with D3's dispersion, relaxed 32 placings of 2 pairs of endings, and has a work of separation of 3.58 J/m² for this one", "RuAl ends, before relaxing and in one cell of its face, in Ru, Al at 0.9 Å, Ru at 1.7 Å, Al at 2.6 Å", "SrSn₂As₂ ends, before relaxing and in one cell of its face, in Sn, As at 1.4 Å"], "other_endings": ["in the same DFT with RuAl ending in Al, Ru at 0.9 Å, Al at 1.7 Å, Ru at 2.6 Å, which ranks 1.29 J/m² behind: contact potential −0.93 eV and work of separation 2.13 J/m², with a bare work function of 4.65 eV for RuAl and Sn–Ru nearest across (its joined cell's furthest atom, of Al, moved 0.16 Å)"], "bonding": "shortest distance across 2.53 Å (As–Ru, the film's atom first); contacts within 1.17 times their covalent radii and 0.7 Å of both atoms' shortest: As–Ru 6.5 per nm² at 2.53 Å, Sn–Ru 26.0 per nm² at 2.63–2.80 Å", "structure": {"cell_A": [[4.212, 0.0, 0.0], [-2.106, 3.648, 0.0], [0.0, 0.0, 40.96]], "symbols": "Al Ru Al Ru Al Ru Al Ru Al Ru Al Ru Al Ru Sn As Sr As Sn Sn As Sr As Sn", "substrate_atoms": 14, "positions_from_the_learned_potential_A": [[2.11, 1.21, 6.57], [2.11, 3.65, 7.28], [0.0, 2.43, 8.19], [2.11, 1.22, 9.05], [2.11, 3.65, 9.88], [0.0, 2.43, 10.75], [2.11, 1.22, 11.6], [0.0, 0.0, 12.45], [0.0, 2.43, 13.33], [2.11, 1.22, 14.15], [0.0, 0.0, 15.01], [0.0, 2.43, 15.91], [2.11, 1.21, 16.67], [0.0, 0.02, 17.68], [-0.05, 2.25, 34.39], [2.05, 1.03, 32.99], [2.05, 3.46, 31.06], [-0.05, 2.25, 29.08], [2.06, 1.03, 27.71], [2.06, 3.46, 25.46], [-0.05, 2.25, 24.1], [2.05, 1.03, 22.11], [2.05, 3.45, 20.22], [-0.01, 2.41, 18.7]], "relaxed_positions_A": [[2.11, 1.21, 6.57], [2.11, 3.65, 7.28], [0.0, 2.43, 8.19], [2.11, 1.22, 9.05], [2.11, 3.65, 9.88], [0.0, 2.43, 10.75], [2.11, 1.22, 11.6], [0.0, -0.0, 12.47], [0.0, 2.43, 13.34], [2.11, 1.21, 14.16], [0.0, -0.01, 15.05], [-0.0, 2.42, 15.93], [2.1, 1.21, 16.67], [-0.01, -0.01, 17.73], [-0.0, 2.38, 34.47], [2.1, 1.16, 33.08], [2.11, 3.59, 31.14], [0.0, 2.38, 29.16], [2.11, 1.16, 27.8], [2.11, 3.59, 25.55], [0.0, 2.38, 24.18], [2.11, 1.16, 22.2], [2.11, 3.61, 20.26], [-0.01, 2.42, 18.73]], "largest_force_eV_per_A": 0.026}, "notes_on_the_results": {"warnings": ["SrSn₂As₂ has few states at its Fermi level, which its faces, strain or doping can therefore move, and it's calculated without spin–orbit coupling. On this k-mesh its slab shows a gap of 0.41 eV, within which that level is unsure, and the standard errors allow half of it."]}, "run_times": ["structure search with the learned potential PET-MAD and D3 (24 atoms): 74 s on 16 vCPUs (Intel Xeon).", "r²SCAN+rVV10 relaxation of a slab in our DFT code, 5 runs (10 to 24 atoms): 17 to 103 s each on 16 vCPUs (AMD EPYC).", "r²SCAN+rVV10 single point of a slab in our DFT code, 5 runs (10 to 24 atoms): 21 to 214 s each on 16 vCPUs (AMD EPYC, Intel Xeon)."]}